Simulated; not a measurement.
{"formula": "LuCuSeS", "space_group": "P3m1", "property": "spin–orbit splittings at the band edges", "method": {"name": "r²SCAN with spin–orbit coupling", "program": "dft", "known_error": "In our tests on 11 semiconductors with no atom heavier than tellurium, r²SCAN's split-off energies were typically 5% under the measured ones (in Carrier and Wei, arXiv:cond-mat/0403409), while its gaps are usually too narrow, and its spin splittings have had only one test against measurement (Sakano et al., arXiv:1205.3005)."}, "notes": ["The bands, and so the gap, were made self-consistent with spin–orbit coupling, with no atom moved.", "The remaining notes are on the crystal's structure and ground state.", "r²SCAN puts Cu's and Ag's filled d levels too high, so such a compound's gap is typically 0.6 to 1.1 eV too narrow, and can close."], "structure": {"cell": {"a": 3.961, "c": 6.172}, "sites": [["Lu", "1a", 0, 0, 0], ["Cu", "1b", "1/3", "2/3", 0.4179], ["Se", "1c", "2/3", "1/3", 0.2802], ["S", "1b", "1/3", "2/3", 0.7857]], "relaxed_in": "r²SCAN", "starting_structure": "a calculated one, made by putting other elements into a structure from the Materials Project or the Crystallography Open Database and relaxing it with the learned potential PET-OMat"}, "values": {"r²SCAN_gap_without_the_coupling_eV": 1.53, "r²SCAN_gap_with_the_coupling_eV": 1.48, "valence_top_at": "Γ", "conduction_bottom_at": "L", "valence_split_off_energy_eV": 0.12, "valence_spin_splitting_meV": 0, "valence_spin_splitting_coefficient_α_eV_Å": 0.09, "conduction_spin_splitting_meV": 0, "conduction_spin_splitting_coefficient_α_eV_Å": 0.1}, "ground_state": {"method": "r²SCAN", "program": "dft", "energy_above_hull_meV_per_atom": 8, "magnetic_order": "none"}, "notes_on_the_results": {"notes": ["Without the coupling, the valence edge at Γ has three levels within 140 meV. With it, the second pair of levels there lies 68 meV lower than the first, and the third 208 meV lower. That fits one threefold level which the crystal field has split, with a split-off energy of 120 meV, though the levels' orbitals weren't examined.", "Without the coupling, the conduction edge isn't a threefold level that lies clear of the other bands, so it gets no split-off energy.", "Spins at the valence edge: the band's two branches lie within 1 meV of each other. Near Γ they part by 2αk, with a linear coefficient α of 0.09 eV Å along [0 0 1] and next to nothing across it. The two branches carry next to no spin.", "Spins at the conduction edge: the band's two branches lie within 1 meV of each other. Near L they part by 2αk, with a linear coefficient α of 0.10 eV Å along [0 1 0] and next to nothing across it. The spins keep mostly to one axis, roughly along [3 1 1]. Their component along it makes up 93% of their squared length, with each direction of k weighted by its splitting squared. The points that are equivalent to it, or nearly, have other axes, and over them all the share is 38%. Rashba's pattern makes up 66% of the spins' squared length, with the same weights."]}, "run_times": {"this_property": ["r²SCAN+SOC single point with band energies (4 atoms, 144 k-points, with a search for the band edges over many further k-points): 7 s on 16 vCPUs (AMD EPYC)."]}}